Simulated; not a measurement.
{"formula": "Ca2Ga3Sn", "space_group": "Cm", "property": "Bader charges", "method": {"name": "r²SCAN, with Bader's analysis of the density", "program": "our DFT code", "known_error": "In our tests on over 100 crystals, our DFT code's and VASP's mean charges of an element differed by 0.01 e in the median, and by about 0.3 e at most, in perchlorates, where our DFT code's match a calculation with all the electrons."}, "notes": ["A Bader charge is not an oxidation state: in a salt it's usually smaller, and in an alloy it also counts how the atoms share the space.", "Our own script averages the atoms' charges, and gives any maximum of the density on a bond between two like atoms of a non-metal or metalloid to those atoms.", "Electrons between the atoms, as in an electride, count as an atom's unless the density has a maximum there.", "The values leave out spin–orbit coupling."], "structure": {"cell": {"a": 11.203, "b": 4.461, "c": 7.269, "beta": 130.9}, "sites": [["Ca", "2a", 0, 0, 0], ["Ca", "2a", 0.1193, 0, 0.621], ["Ga", "2a", 0.3877, 0, 0.2057], ["Ga", "2a", 0.4208, 0, 0.6039], ["Ga", "2a", 0.7227, 0, 0.0247], ["Sn", "2a", 0.7226, 0, 0.4172]], "relaxed_in": "r²SCAN", "starting_structure": "a calculated one from the Alexandria database"}, "values": {"mean_charges_e": {"Ca": 1.33, "Ga": -0.6, "Sn": -0.88}, "mean_basin_volumes_Å3": {"Ca": 14.9, "Ga": 24.9, "Sn": 32.9}}, "ground_state": {"method": "r²SCAN", "program": "our DFT code", "energy_above_hull_meV_per_atom": 74, "magnetic_order": "none"}, "run_times": {"this_property": ["Our DFT code, r²SCAN single point with Bader charges (6 atoms, 672 k-points): 48 s on 4 vCPUs (AMD EPYC)."]}}